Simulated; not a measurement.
{"formula": "K5USe5", "space_group": "C2/m", "property": "effective masses", "method": {"name": "r²SCAN+rVV10 without spin–orbit coupling or phonons, as the bare bands' conductivity masses, averaged over each edge's carriers at 300 K", "program": "The DFT code and BoltzTraP2 26.3.1"}, "notes": ["A carrier's mass is the harmonic mean over directions.", "The distance to the next band is the least at one k-point, among the states within 0.1 eV of the edge.", "The moments are held in their order, which a real crystal may have lost at 300 K. Another order, even of nearly the same energy, can halve or double a heavy mass.", "Values are capped at 50 mₑ. A heavier mass is only rough, and the interpolation's noise can make it far too light.", "In reality an actinide's 5f bands are much changed by spin–orbit coupling and by correlation, which are left out, so the figures for any edge that is made of them are only a rough guide.", "The remaining notes are on the crystal's structure and ground state.", "A partly filled 5f shell has several states in r²SCAN, and a calculation can end in one that is up to 0.1 eV per atom above the lowest, with another gap and another ranking of the magnetic orders.", "The ground state's moments on uranium are the spins alone, without the orbital moments that spin–orbit coupling brings. The real moments on uranium, and their order, may be quite different, or they may vanish.", "r²SCAN puts the filled 5f levels of uranium too high and the empty ones too low, so the real gap may be much wider than r²SCAN's.", "With spin–orbit coupling a gap in r²SCAN+rVV10 is usually too narrow, so it needn't be nearer the real one than the gap without.", "r²SCAN+rVV10 can choose the wrong magnetic order, or give one to a crystal that really has none."], "caution": "Some of these results are doubtful; see the notes after them.", "structure": {"cell": {"a": 14.882, "b": 6.091, "c": 8.825, "beta": 109.22}, "sites": [["K", "2a", 0, 0, 0], ["K", "4i", 0.3034, 0, 0.184], ["K", "4i", 0.3251, 0, 0.6546], ["U", "2c", 0, 0, 0.5], ["Se", "2d", 0, 0.5, 0.5], ["Se", "4i", 0.1341, 0, 0.3529], ["Se", "4i", 0.1419, 0, 0.7955]], "relaxed_in": "r²SCAN+rVV10", "starting_structure": "a calculated one from the Alexandria database"}, "values": {"electron_mass_mₑ": 4.3, "electron_masses_by_direction_mₑ": {"along b": 1.4, "at 17° from [101]": "over 50", "at 13° from [10−1]": "over 50"}, "electron_density_of_states_mass_mₑ": 8.7, "effective_density_of_conduction_states_at_300_K_per_cm3": 6.4e+20, "distance_to_the_next_conduction_band_of_its_spin_eV": 0.07, "hole_mass_mₑ": 14, "hole_masses_by_direction_mₑ": {"along b": 6.3, "at 22° from [101]": 29, "at 8° from [10−1]": 42}, "hole_density_of_states_mass_mₑ": 15, "effective_density_of_valence_states_at_300_K_per_cm3": 1.5e+21, "distance_to_the_next_valence_band_of_its_spin_eV": 0.0}, "ground_state": {"method": "r²SCAN+rVV10", "program": "dft", "energy_above_hull_meV_per_atom": 47, "magnetic_order": "antiferromagnetic"}, "notes_on_the_results": {"notes": ["Electrons: 1.43 mₑ along b, 160 at 17° from [101] and 520 at 13° from [10−1], with a harmonic mean of 4.25. Their density-of-states mass, with all bands and valleys, is 8.69 mₑ. At the edge's own wavevector, the next band of its spin lies 0.23 eV higher. Among the states within 0.1 eV of the edge, that vertical distance falls to about 0.07 eV.", "HSE06 puts a band edge in another valley, so the masses may differ from these.", "The magnetic cell is twice as large as the crystal's primitive cell. That folds the bands, so the next band can be the same one, brought from another wavevector.", "The remaining notes are on the crystal's structure and ground state.", "The ground state's band edges weren't searched for again with spin–orbit coupling, so its gap with that may be too wide."], "on_the_method": {"known_error": "We have no test on magnets or on bands as narrow as its electrons' and holes', whose masses depend strongly on the functional, and whose real carriers often hop as small polarons."}}, "run_times": {"this_property": ["r²SCAN+rVV10 single point with band energies, 5 runs (22 atoms, 60 k-points, spin-polarised): from 67 s (bands at 42 k-points) to 5.8 min (bands at 320 k-points) on 16 vCPUs (Intel Xeon), summing to 19 min.", "BoltzTraP2, band interpolation and Boltzmann transport (22 atoms, 22 bands, 560 irreducible k-points): 6 s on 4 vCPUs (AMD EPYC).", "Together these used 5.0 vCPU-hours."]}}